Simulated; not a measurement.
{"formula": "NaCuTiSe3", "space_group": "P2_1/m", "property": "band gap", "method": {"name": "HSE06, without phonons or spin–orbit coupling, but for the values that name the coupling", "program": "dft", "known_error": "In our tests on nine compounds of Cu with an early transition metal, HSE06 was usually too wide, by 0.3 eV on average, and in two such oxides of Ag it was within 0.25."}, "notes": ["The change that spin–orbit coupling makes to the gap is from HSE06 made self-consistent with it.", "Coordinates of k are in the reciprocal axes of the conventional cell."], "structure": {"cell": {"a": 7.67, "b": 3.716, "c": 9.302, "beta": 108.53}, "sites": [["Na", "2e", 0.2451, 0.25, 0.2802], ["Cu", "2e", 0.081, 0.25, 0.5977], ["Ti", "2e", 0.6917, 0.25, 0.1712], ["Se", "2e", 0.0887, 0.25, 0.8543], ["Se", "2e", 0.559, 0.25, 0.8673], ["Se", "2e", 0.7405, 0.25, 0.4508]], "relaxed_in": "r²SCAN", "starting_structure": "a calculated one from the Alexandria database"}, "values": {"band_gap_eV": 0.65, "gap_type": "indirect", "valence_top_at": "Γ", "conduction_bottom_at": "zone-boundary point k = (0, 0, 0.5)", "least_direct_gap_eV": 0.73, "least_direct_gap_at": "Γ", "band_gap_with_spin_orbit_eV": 0.62, "least_direct_gap_with_spin_orbit_eV": 0.7}, "ground_state": {"method": "r²SCAN", "program": "dft", "energy_above_hull_meV_per_atom": 0, "band_gap_eV": 0.12, "magnetic_order": "none"}, "run_times": {"this_property": ["HSE06 single point with band energies, 4 runs (12 atoms): from 21 s (18 k-points, bands at 3 k-points) to 43 s (70 k-points, bands at 7 k-points) on 16 vCPUs (Intel Xeon), summing to 2.2 min.", "HSE06 single point, 2 runs (12 atoms): 19 s (18 k-points) and 60 s (70 k-points) on 16 vCPUs (Intel Xeon).", "r²SCAN+SOC single point with band energies (12 atoms, 48 k-points, with a search for the band edges over many further k-points): 18 s on 16 vCPUs (Intel Xeon).", "HSE06+SOC single point with band energies, 2 runs (12 atoms, 18 k-points): 86 s (bands at 1 k-point) and 2.2 min (bands at 5 k-points) on 32 vCPUs (Intel Xeon).", "Together these used 2.9 vCPU-hours."]}}